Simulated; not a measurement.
{"material": "amorphous Ta₀.₇Ga₀.₃O₂.₂ on Si", "family": "amorphous insulators on silicon, germanium and other cubic channels", "design": {"channel": "Si", "host": "Ta", "guest": "Ga", "share": 0.3, "nitrogen": 0}, "what": "one cell of amorphous Ta₀.₇Ga₀.₃O₂.₂", "formula": "Ga9Ta21O66", "method": "Quenched from the melt with the learned potential PET-MAD, which also gave the vibrations, and relaxed with its cell in r²SCAN (our DFT code). The gap with vibrations is from one snapshot, so its difference from the gap at rest is noisy. A gap is at Γ. It passes over one filled level for every 20 anions, and up to as many empty ones that are spread over fewer than ten atoms. The optical permittivity is from r²SCAN in VASP.", "check_against_measurements": {"summary": "This method failed its check, against internal photoemission from one group on 12 channels and photoemission from seven groups on silicon. Between channels, a change in the insulator's conduction edge over the channel's valence edge was 0.68 eV off (root mean square), where 0.5 was allowed and predicting no change gives 0.70. A change of insulator was 0.69 eV off for electrons, against 0.64, and 0.87 for holes, against 0.92. Without silica, both were about twice as far off as predicting no change. Against internal photoemission, the conduction edges of insulators other than silica lay 0.5 eV too low on silicon, on average, and 0.5 eV too high on germanium. Barriers for holes were 0.7 eV too high on average, and Al₂O₃'s and HfO₂'s on silicon 0.9 to 2.3 eV too high. Nine of the alloy channels weren't compared, SiGe among them. The channel's gap, which the barrier for electrons subtracts, is unchecked, as are the density, the permittivity and the bonds.", "properties": {}}, "caveats": ["By our own rule, a cell is partly crystallised if its cations' strongest Bragg peak is over half a perfect crystal's. Glassy ones have 0.15 to 0.4 of it, and some lie between.", "The hybrid's gaps of these glasses can miss those of real films by about 2 eV either way. Silica's is 9.9 eV against a measured 8.9 (Afanas'ev and Stesmans, 2000)."], "quench_ps": 13.8, "partly_crystallised": false, "density_g_cm3": 6.415, "optical_permittivity_zz": 3.478, "gap_ev": {"r2scan": 4.068, "hse06": 5.17, "dielectric_dependent_pbe0": 6.296, "dielectric_dependent_pbe0_with_vibrations": 5.883}, "cations": {"Ga": {"anions_around": 4.444, "median_bond_angstrom": 1.884}, "Ta": {"anions_around": 5.429, "median_bond_angstrom": 1.947}}, "largest_force_left_ev_angstrom": 0.039, "structure_from_learned_potential": {"lattice_angstrom": [[11.265, 0.0, 0.0], [0.0, 11.265, 0.0], [0.0, 0.0, 11.265]], "sites_fractional": [["Ta", 0.7672, 0.8285, 0.8813], ["Ga", 0.3133, 0.1441, 0.277], ["O", 0.8962, 0.8856, 0.9577], ["Ga", 0.4359, 0.2255, 0.7352], ["O", 0.0585, 0.9168, 0.3769], ["O", 0.2948, 0.5723, 0.8739], ["O", 0.9076, 0.1219, 0.4305], ["Ta", 0.2971, 0.4154, 0.9175], ["O", 0.0964, 0.8529, 0.0829], ["O", 0.4468, 0.361, 0.8269], ["O", 0.5201, 0.3932, 0.2744], ["O", 0.2011, 0.0833, 0.1683], ["Ta", 0.1797, 0.2111, 0.0479], ["O", 0.5541, 0.5776, 0.8877], ["O", 0.6752, 0.7651, 0.0031], ["O", 0.3352, 0.0875, 0.7491], ["O", 0.4028, 0.4381, 0.0492], ["O", 0.496, 0.9068, 0.7114], ["O", 0.8946, 0.6979, 0.1714], ["O", 0.0096, 0.004, 0.7809], ["Ga", 0.3737, 0.4135, 0.207], ["O", 0.2362, 0.9278, 0.8921], ["Ta", 0.8887, 0.9825, 0.3475], ["O", 0.7764, 0.9304, 0.606], ["Ta", 0.9731, 0.6301, 0.8576], ["O", 0.058, 0.6027, 0.995], ["Ta", 0.9333, 0.1528, 0.8118], ["O", 0.4694, 0.1221, 0.2654], ["O", 0.4177, 0.6945, 0.6769], ["O", 0.3059, 0.2156, 0.9539], ["Ga", 0.1175, 0.95, 0.22], ["Ta", 0.0861, 0.3724, 0.6737], ["Ta", 0.397, 0.9503, 0.843], ["Ta", 0.763, 0.6142, 0.1161], ["O", 0.0164, 0.5219, 0.7409], ["O", 0.6767, 0.026, 0.0614], ["O", 0.1574, 0.6641, 0.2462], ["Ta", 0.1686, 0.5521, 0.4028], ["O", 0.3817, 0.2244, 0.5833], ["O", 0.7069, 0.3887, 0.8179], ["O", 0.4326, 0.7447, 0.4159], ["Ta", 0.6019, 0.0364, 0.2132], ["Ta", 0.6746, 0.3634, 0.2406], ["Ta", 0.8699, 0.4718, 0.4226], ["O", 0.2437, 0.1226, 0.4179], ["O", 0.0665, 0.1118, 0.9682], ["O", 0.8346, 0.599, 0.5139], ["Ta", 0.0724, 0.9195, 0.9155], ["O", 0.6274, 0.6667, 0.1854], ["O", 0.1599, 0.4585, 0.5386], ["O", 0.5811, 0.253, 0.9887], ["O", 0.2018, 0.704, 0.462], ["O", 0.1163, 0.207, 0.6211], ["Ta", 0.5966, 0.4192, 0.921], ["Ta", 0.3195, 0.735, 0.2871], ["O", 0.0631, 0.7722, 0.8365], ["O", 0.7968, 0.5011, 0.2596], ["O", 0.8466, 0.8223, 0.4091], ["O", 0.6892, 0.2089, 0.2065], ["O", 0.2222, 0.3705, 0.7614], ["O", 0.67, 0.1517, 0.5309], ["Ga", 0.1244, 0.8481, 0.5105], ["O", 0.8098, 0.1582, 0.9201], ["Ta", 0.6438, 0.1179, 0.9262], ["Ta", 0.6401, 0.0258, 0.6282], ["O", 0.481, 0.0378, 0.9459], ["O", 0.5213, 0.8974, 0.1813], ["O", 0.8299, 0.6116, 0.9498], ["O", 0.9267, 0.3622, 0.5426], ["O", 0.2266, 0.9461, 0.5871], ["O", 0.8351, 0.7343, 0.7578], ["O", 0.0181, 0.4985, 0.3481], ["O", 0.5453, 0.9505, 0.5122], ["O", 0.7202, 0.993, 0.3187], ["O", 0.7497, 0.3452, 0.4036], ["Ta", 0.8334, 0.7727, 0.5643], ["Ga", 0.82, 0.2225, 0.5227], ["Ga", 0.0516, 0.6979, 0.1273], ["O", 0.695, 0.9637, 0.8186], ["O", 0.9967, 0.7861, 0.589], ["O", 0.3101, 0.5174, 0.3235], ["O", 0.9984, 0.3032, 0.8056], ["O", 0.27, 0.2874, 0.2039], ["O", 0.9556, 0.0091, 0.2027], ["O", 0.6873, 0.4463, 0.0793], ["Ta", 0.4993, 0.7885, 0.5656], ["Ga", 0.5253, 0.7665, 0.0844], ["O", 0.5805, 0.1439, 0.7559], ["Ga", 0.4262, 0.6603, 0.8353], ["O", 0.4417, 0.798, 0.9272], ["Ta", 0.2508, 0.1159, 0.5809], ["O", 0.8461, 0.162, 0.6764], ["O", 0.1556, 0.3756, 0.0102], ["O", 0.392, 0.6914, 0.1495], ["O", 0.6497, 0.7312, 0.5734], ["O", 0.2688, 0.8859, 0.2707]]}, "structure_after_r2scan": {"lattice_angstrom": [[11.529, 0.133, -0.082], [0.133, 11.373, -0.242], [-0.082, -0.242, 10.834]], "sites_fractional": [["Ta", 0.7643, 0.862, 0.9054], ["Ga", 0.3237, 0.1297, 0.2748], ["O", 0.9042, 0.8936, 0.9783], ["Ga", 0.4298, 0.2295, 0.732], ["O", 0.0593, 0.9088, 0.3755], ["O", 0.3012, 0.5829, 0.8843], ["O", 0.9153, 0.1185, 0.4298], ["Ta", 0.2863, 0.4301, 0.9327], ["O", 0.1006, 0.8437, 0.0866], ["O", 0.4272, 0.3678, 0.8294], ["O", 0.5357, 0.3819, 0.2808], ["O", 0.1981, 0.0873, 0.164], ["Ta", 0.1729, 0.2378, 0.0705], ["O", 0.5426, 0.5896, 0.94], ["O", 0.6962, 0.7528, 0.9989], ["O", 0.3382, 0.0912, 0.7486], ["O", 0.4067, 0.4349, 0.0608], ["O", 0.4101, 0.8707, 0.6982], ["O", 0.904, 0.6783, 0.1632], ["O", 0.0076, 0.03, 0.82], ["Ga", 0.3874, 0.4058, 0.2234], ["O", 0.2276, 0.9461, 0.9122], ["Ta", 0.8956, 0.9789, 0.3418], ["O", 0.7977, 0.9396, 0.5748], ["Ta", 0.953, 0.6344, 0.8433], ["O", 0.0573, 0.6114, 0.9731], ["Ta", 0.9242, 0.1776, 0.8374], ["O", 0.4752, 0.0977, 0.2529], ["O", 0.4691, 0.6561, 0.6758], ["O", 0.2793, 0.233, 0.9528], ["Ga", 0.126, 0.9534, 0.2236], ["Ta", 0.076, 0.3777, 0.67], ["Ta", 0.3781, 0.9486, 0.8489], ["Ta", 0.7757, 0.594, 0.1062], ["O", 0.9992, 0.5345, 0.7159], ["O", 0.6846, 0.9993, 0.0312], ["O", 0.1675, 0.6571, 0.2424], ["Ta", 0.1763, 0.5531, 0.4074], ["O", 0.3644, 0.2302, 0.5807], ["O", 0.665, 0.3966, 0.8035], ["O", 0.433, 0.7488, 0.4225], ["Ta", 0.6099, 0.0181, 0.1962], ["Ta", 0.6829, 0.3459, 0.2315], ["Ta", 0.8827, 0.4671, 0.4089], ["O", 0.2526, 0.0944, 0.4147], ["O", 0.0329, 0.1995, 0.9921], ["O", 0.8342, 0.5964, 0.4975], ["Ta", 0.0673, 0.9065, 0.9195], ["O", 0.6431, 0.6479, 0.1815], ["O", 0.163, 0.4601, 0.5424], ["O", 0.5624, 0.2545, 0.987], ["O", 0.2027, 0.7058, 0.4718], ["O", 0.1153, 0.2152, 0.6173], ["Ta", 0.5735, 0.42, 0.9278], ["Ta", 0.3216, 0.7313, 0.2864], ["O", 0.0583, 0.7765, 0.8215], ["O", 0.8147, 0.4771, 0.2406], ["O", 0.8523, 0.8103, 0.3799], ["O", 0.6865, 0.1914, 0.1863], ["O", 0.196, 0.3878, 0.7827], ["O", 0.6813, 0.1632, 0.5118], ["Ga", 0.1144, 0.8444, 0.5203], ["O", 0.7891, 0.1772, 0.9283], ["Ta", 0.6305, 0.1225, 0.9169], ["Ta", 0.6728, 0.0454, 0.62], ["O", 0.4822, 0.0395, 0.9407], ["O", 0.5468, 0.8748, 0.168], ["O", 0.8333, 0.5699, 0.937], ["O", 0.9344, 0.3599, 0.5364], ["O", 0.1913, 0.9571, 0.6071], ["O", 0.8305, 0.7542, 0.7828], ["O", 0.0302, 0.4977, 0.3447], ["O", 0.5555, 0.9523, 0.5578], ["O", 0.7291, 0.989, 0.3079], ["O", 0.7684, 0.338, 0.3913], ["Ta", 0.8319, 0.7736, 0.5391], ["Ga", 0.831, 0.2261, 0.5237], ["Ga", 0.0577, 0.6893, 0.1238], ["O", 0.6936, 0.9752, 0.7971], ["O", 0.9888, 0.776, 0.5855], ["O", 0.3208, 0.5195, 0.3348], ["O", 0.971, 0.3245, 0.792], ["O", 0.286, 0.2827, 0.2269], ["O", 0.9639, 0.0108, 0.198], ["O", 0.6865, 0.4294, 0.0725], ["Ta", 0.5058, 0.7813, 0.5763], ["Ga", 0.5394, 0.732, 0.0734], ["O", 0.5779, 0.1545, 0.7468], ["Ga", 0.4309, 0.6585, 0.8374], ["O", 0.4442, 0.8027, 0.9258], ["Ta", 0.2439, 0.114, 0.5846], ["O", 0.8383, 0.1587, 0.6839], ["O", 0.1696, 0.4076, 0.056], ["O", 0.4028, 0.6865, 0.1517], ["O", 0.6637, 0.7455, 0.5703], ["O", 0.2733, 0.8818, 0.2656]]}, "run_times": ["r²SCAN and HSE06 on the channel's crystal in our DFT code (8 atoms): 26 s on 16 vCPUs (Intel Xeon).", "melt, quench and vibrations of the glass with PET-MAD, 6 runs (96 atoms): 1,334 to 1,470 s each on 4 vCPUs (AMD EPYC).", "r²SCAN relaxation of the glass in our DFT code, 6 runs (96 atoms): 262 to 1,346 s each on 16 vCPUs (Intel Xeon).", "levels of the glass in our DFT code, once with HSE06 and twice with dielectric-dependent PBE0, 6 runs (96 atoms): 199 to 404 s each on 16 vCPUs (AMD EPYC).", "melt and quench of the insulator on the channel with PET-MAD, 10 runs (219 atoms): 536 to 1,409 s each on 16 vCPUs (AMD EPYC, Intel Xeon).", "r²SCAN relaxation of the stack in our DFT code, 10 runs (219 atoms): 137 to 430 s each on 16 vCPUs (AMD EPYC, Intel Xeon)."]}